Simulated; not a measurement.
{"formula": "La2NSeF", "space_group": "C2/m", "property": "effective masses", "method": {"name": "r²SCAN without spin–orbit coupling or phonons, as the bare bands' conductivity masses, averaged over each edge's carriers at 300 K", "program": "The DFT code and BoltzTraP2 26.3.1", "known_error": "In our tests against HSE06 with spin–orbit coupling, r²SCAN's mean masses were 8% off for the electrons of 12 semiconductors and 13% off for the holes of nine, which were mostly too light."}, "notes": ["A carrier's mass is the harmonic mean over directions.", "The distance to the next band is the least at one k-point, among the states within 0.1 eV of the edge.", "Values are capped at 50 mₑ. A heavier mass is only rough, and the interpolation's noise can make it far too light.", "Coordinates of k are in the reciprocal axes of the conventional cell.", "The remaining notes are on the crystal's structure and ground state.", "The gap in r²SCAN is typically 20 to 30% too narrow, by our tests."], "structure": {"cell": {"a": 13.559, "b": 4.073, "c": 9.865, "beta": 125.72}, "sites": [["La", "4i", 0.0628, 0, 0.3286], ["La", "4i", 0.3414, 0, 0.9184], ["N", "4i", 0.4609, 0, 0.8178], ["Se", "4i", 0.3163, 0, 0.3645], ["F", "4i", 0.1541, 0, 0.9294]], "relaxed_in": "r²SCAN", "starting_structure": "a calculated one from the Alexandria database"}, "values": {"electron_mass_mₑ": 1.5, "electron_masses_by_direction_mₑ": {"at 18° from a": 6.6, "across that direction": 1.1}, "electron_density_of_states_mass_mₑ": 1.6, "effective_density_of_conduction_states_at_300_K_per_cm3": 5e+19, "conduction_bottom_at": "Γ", "distance_to_the_next_conduction_band_eV": 0.68, "hole_mass_mₑ": 2.4, "hole_masses_by_direction_mₑ": {"along b": 0.91, "at 17° from the normal to the ab plane": 7.4, "at 17° from a": "over 50"}, "hole_density_of_states_mass_mₑ": 5.3, "effective_density_of_valence_states_at_300_K_per_cm3": 3.1e+20, "valence_top_at": "near k = (0, 0.5, 0)", "distance_to_the_next_valence_band_eV": 0.28}, "ground_state": {"method": "r²SCAN", "program": "dft", "energy_above_hull_meV_per_atom": 16, "magnetic_order": "none"}, "notes_on_the_results": {"notes": ["Holes, whose edge lies at a point near k = (0, 0.5, 0): 0.91 mₑ along b, 7.40 at 17° from the normal to the ab plane and 51 at 17° from a, with a harmonic mean of 2.39. Their density-of-states mass, with all bands and valleys, is 5.31 mₑ. At the edge's own wavevector, the next band lies 0.49 eV lower. Among the states within 0.1 eV of the edge, that vertical distance falls to about 0.28 eV."]}, "run_times": {"this_property": ["r²SCAN single point with band energies, 2 runs (10 atoms, 48 k-points): 11 s (bands at 1 k-point) and 17 s (bands at 69 k-points) on 4 vCPUs (AMD EPYC).", "r²SCAN single point with band energies, 4 runs (10 atoms, 48 k-points): from 12 s (bands at 261 k-points) to 17 s (bands at 320 k-points) on 16 vCPUs (AMD EPYC), summing to 59 s.", "BoltzTraP2, band interpolation and Boltzmann transport (10 atoms, 4 bands, 588 irreducible k-points): 6 s on 4 vCPUs (AMD EPYC).", "Together these used 18 vCPU-minutes."]}}